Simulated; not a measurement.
{"material": "amorphous SiO₂/largely crystalline HfO₂ with an oxide layer of 50% Ce and 50% Yb, at 3.6×10¹⁴ cations/cm²", "family": "thinner and thicker dipole layers between amorphous silica and largely crystalline hafnia", "design": {"dopant": "Ce", "codopant": "Yb", "share": 50, "cations": 4}, "added_cations_1e14_per_cm2": {"Ce": 1.81, "Yb": 1.81}, "method": "Learned potentials made this structure. NEP89 quenched the two films, and PET-MAD relaxed them, and then, with every mass set to 25 u, melted the middle of the stack at 5000 K, held it at 3200 K for 4.5 ps, cooled it to 1400 K in 9 ps and then to 100 K, and relaxed it. r²SCAN in VASP at 420 eV (PAW, Γ point, dipole correction) then relaxed it for up to 12 steps, towards 0.12 eV/Å. Atoms tagged 0 stayed where the potentials put them, and those tagged 2 moved as one body. A threshold shift is the vacuum step of a blank, which is the same stack with a layer of HfO₂, less this stack's. The learned potential is poor for open 4f shells, so it melted Lu in place of Yb, and only the DFT relaxation tells the two apart. There Yb is trivalent, with its 4f electrons held in the core, so their levels are left out of the gap. Our DFT code has no PAW file of Eu, Gd or Yb with 4f in the core, so VASP calculated these cells. The undoped ones are our DFT code's. The blank's layer has as many cations as this one. What HSE06 adds to the blank is taken from a blank with eight. No cell was tested for whether bonds still join the silica to the hafnia.", "check_against_measurements": "At this dose the method failed its check. With La, Al and Y, mean shifts from the blank were 0.165 V off, where predicting no shift gives 0.166, though the three came out in the measured order. From the stack with no layer, which wasn't the check's zero, they were 0.05 V off. The measured values were interpolated or scaled from other doses, and the other elements and quantities are unchecked at this one. No measured shift was compared for Ce. No measured shift was compared for Yb.", "limits": "There is no silicon channel, gate metal or fixed charge, and the layer was put at the interface by hand. The potentials have no explicit long-range electrostatics. PET-MAD's energies favour large dipoles more than r²SCAN's do, so it probably exaggerates differences between layers. The slab's free faces can set its gap. The melt's height is fixed by an assumed volume for each oxide, which the added thickness mostly repeats.", "note": "This is one small glass. Its step scatters from glass to glass by 0.6 to 1.2 V, depending on the layer, so only the mean of many is a prediction. A state's shares are of its weight inside VASP's PAW spheres, and another division would give other shares.", "zero_of_the_shifts": "The blank only adds HfO₂ to HfO₂, which should shift nothing, yet its vacuum step lies 0.21 ± 0.05 V from that of the stack with no layer, for an unknown cause. So the zero of these shifts is unsure by about that much, and those from the blank were mostly more negative than the measured ones.", "threshold_shift_of_all_cells_V": {"mean": -0.228, "standard_error": 0.074, "cells": 122, "mean_from_the_stack_with_no_layer": -0.015}, "r2SCAN": {"vacuum_step_hafnia_less_silica_eV": -0.817, "slab_gap_eV": 1.129, "highest_filled_state_shares": {"O": 0.94, "Si": 0.0, "Hf": 0.05, "Ce": 0.0, "Yb": 0.0}, "lowest_empty_state_shares": {"O": 0.02, "Si": 0.0, "Hf": 0.0, "Ce": 0.98, "Yb": 0.0}, "threshold_shift_V": -0.103, "largest_force_left_eV_per_angstrom": 0.116, "dopants": {"Ce": {"effective_coordination_number": 4.44, "oxygen_bond_angstrom": 2.209, "share_of_its_oxygens_on_Si": 0.64, "share_of_its_oxygens_on_Hf": 0.73}, "Yb": {"effective_coordination_number": 6.58, "oxygen_bond_angstrom": 2.304, "share_of_its_oxygens_on_Si": 0.33, "share_of_its_oxygens_on_Hf": 0.93}}, "Si_O_Si_bridges": 38, "oxygens_on_one_Si": 20, "O_O_bonds": 0}, "structure_from_the_learned_potentials": {"cell_angstrom": [10.5, 10.5, 28.0], "elements": "O Si O Si O O O O O O Si O Si O O O O Si O Si O O O Si O O Si O O O O Si Si Si O O Si O Si O O O O O O O Si Si Si O Si O Si Si O Si O O O O Si O Si Si O O O O O O Si O O Hf O O Hf Hf Hf Hf O Hf O O Hf O Hf Hf Hf Hf O Hf O O O Hf O O Hf Hf O O O O O O O O O O O Hf Hf O O O O O Hf O Hf Hf O Hf Hf O O O Hf O O O O O O O Hf O O O O O O O O Ce O O O O O Yb Ce Yb O", "tags": "01110011101001001010010001100110000011100011000111010000011110111111101121121222211212222111122112211222212212121121222121121112222112111112121111111111111", "positions_angstrom": [[3.092, 1.121, 7.598], [3.379, 8.714, 13.265], [5.347, 6.225, 9.716], [5.755, 7.718, 10.311], [2.183, 6.984, 5.807], [3.866, 6.94, 7.848], [1.652, 2.178, 9.608], [0.29, 6.335, 10.454], [4.826, 1.487, 17.971], [9.058, 6.115, 8.516], [4.563, 1.177, 16.355], [5.565, 9.463, 7.44], [1.804, 0.98, 8.564], [0.45, 4.325, 8.806], [3.583, 2.873, 5.784], [0.832, 9.074, 6.446], [9.625, 2.531, 10.267], [8.568, 6.41, 7.006], [2.304, 10.22, 9.518], [7.041, 9.083, 8.002], [3.903, 4.361, 8.081], [6.575, 7.471, 11.691], [1.005, 6.893, 8.119], [4.42, 4.039, 6.567], [9.868, 6.897, 6.117], [1.156, 9.8, 17.721], [6.042, 1.13, 11.183], [9.535, 0.22, 5.438], [8.294, 2.97, 8.067], [3.087, 0.469, 16.413], [4.419, 8.632, 10.24], [8.001, 0.454, 5.97], [0.483, 0.132, 6.172], [3.167, 1.306, 5.993], [6.786, 10.088, 5.232], [8.024, 4.979, 6.383], [1.54, 5.648, 11.226], [6.966, 1.794, 10.006], [9.7, 0.696, 14.158], [7.524, 7.674, 7.248], [7.779, 2.079, 5.792], [0.487, 0.898, 7.619], [6.914, 8.617, 9.522], [8.11, 0.908, 14.543], [7.997, 10.326, 7.5], [5.934, 3.531, 6.774], [3.774, 6.914, 6.203], [8.126, 2.891, 9.698], [3.525, 9.952, 10.575], [2.84, 9.599, 12.013], [7.532, 3.424, 6.716], [7.325, 8.663, 14.298], [3.947, 5.738, 8.954], [5.308, 9.598, 5.843], [4.627, 8.132, 5.492], [0.841, 7.464, 6.595], [4.285, 0.281, 5.426], [6.77, 10.288, 11.666], [5.062, 6.796, 15.01], [2.302, 8.502, 14.475], [0.561, 3.255, 10.042], [4.343, 5.45, 5.739], [0.072, 5.892, 8.945], [4.429, 6.039, 13.716], [7.734, 4.258, 10.489], [1.252, 6.41, 12.662], [1.154, 4.061, 11.334], [2.842, 5.732, 10.205], [0.068, 2.007, 14.501], [1.712, 0.873, 5.361], [10.22, 6.688, 13.206], [6.014, 2.134, 12.459], [3.825, 3.048, 20.761], [7.973, 9.005, 12.465], [9.8, 8.005, 17.359], [9.026, 8.294, 22.715], [3.862, 6.407, 18.59], [10.322, 3.043, 22.344], [2.411, 8.296, 21.243], [5.074, 3.044, 22.345], [6.546, 10.044, 20.953], [8.733, 8.849, 15.783], [9.539, 10.251, 12.83], [9.075, 6.543, 20.758], [9.777, 9.79, 18.693], [9.025, 1.296, 22.715], [10.322, 6.543, 22.343], [10.324, 10.043, 22.344], [7.66, 1.294, 21.24], [9.357, 4.472, 15.441], [4.674, 9.062, 17.506], [2.673, 4.718, 16.027], [2.717, 8.163, 19.123], [9.074, 10.043, 20.758], [3.777, 8.297, 22.719], [6.555, 2.127, 14.341], [7.911, 8.491, 19.166], [3.776, 4.8, 22.719], [2.41, 4.797, 21.244], [3.478, 3.065, 18.582], [4.795, 2.421, 15.357], [0.967, 4.794, 22.766], [3.776, 1.297, 22.718], [9.026, 4.795, 22.716], [1.297, 6.546, 20.954], [3.83, 7.216, 12.749], [9.076, 3.044, 20.757], [6.219, 8.293, 22.763], [9.116, 7.321, 12.189], [6.548, 3.043, 20.955], [9.492, 3.015, 16.825], [5.074, 10.043, 22.344], [3.092, 10.03, 18.39], [2.825, 6.61, 16.838], [6.218, 1.294, 22.766], [7.634, 3.743, 14.386], [1.297, 3.044, 20.956], [1.297, 10.046, 20.955], [7.661, 4.794, 21.24], [2.634, 4.842, 19.217], [2.409, 1.295, 21.244], [7.711, 6.585, 18.171], [7.526, 1.386, 19.116], [7.66, 8.294, 21.24], [5.484, 8.627, 15.552], [10.246, 1.284, 18.662], [5.791, 6.516, 18.379], [3.825, 10.045, 20.76], [5.073, 6.543, 22.344], [6.546, 6.543, 20.953], [3.826, 6.547, 20.759], [10.307, 10.164, 15.35], [8.344, 5.777, 16.45], [0.968, 8.294, 22.767], [7.079, 8.251, 16.792], [5.898, 0.264, 15.991], [8.838, 2.782, 18.687], [8.544, 10.311, 17.253], [4.237, 4.527, 17.398], [0.968, 1.293, 22.768], [0.737, 5.287, 15.795], [6.218, 4.793, 22.766], [10.083, 7.593, 14.569], [3.307, 4.989, 14.207], [8.004, 4.696, 19.039], [7.476, 5.299, 12.29], [4.543, 0.74, 10.648], [9.525, 5.238, 13.49], [5.539, 5.171, 12.914], [4.641, 9.46, 13.942], [2.155, 2.997, 17.01], [0.767, 1.399, 16.59], [1.229, 7.873, 16.138], [6.585, 10.107, 18.161], [2.506, 1.314, 19.17]]}, "structure_after_r2SCAN": {"cell_angstrom": [10.5, 10.5, 28.0], "elements": "O Si O Si O O O O O O Si O Si O O O O Si O Si O O O Si O O Si O O O O Si Si Si O O Si O Si O O O O O O O Si Si Si O Si O Si Si O Si O O O O Si O Si Si O O O O O O Si O O Hf O O Hf Hf Hf Hf O Hf O O Hf O Hf Hf Hf Hf O Hf O O O Hf O O Hf Hf O O O O O O O O O O O Hf Hf O O O O O Hf O Hf Hf O Hf Hf O O O Hf O O O O O O O Hf O O O O O O O O Ce O O O O O Yb Ce Yb O", "tags": "01110011101001001010010001100110000011100011000111010000011110111111101121121222211212222111122112211222212212121121222121121112222112111112121111111111111", "positions_angstrom": [[3.092, 1.121, 7.598], [3.367, 8.648, 13.271], [5.36, 6.208, 9.695], [5.766, 7.689, 10.311], [2.183, 6.984, 5.807], [3.866, 6.94, 7.848], [1.67, 2.187, 9.594], [0.304, 6.343, 10.458], [4.873, 1.327, 17.957], [9.058, 6.115, 8.516], [4.612, 1.024, 16.337], [5.565, 9.463, 7.44], [1.804, 0.98, 8.564], [0.447, 4.331, 8.808], [3.583, 2.873, 5.784], [0.832, 9.074, 6.446], [9.637, 2.496, 10.242], [8.568, 6.41, 7.006], [2.313, 10.219, 9.523], [7.041, 9.083, 8.002], [3.903, 4.361, 8.081], [6.595, 7.413, 11.684], [1.005, 6.893, 8.119], [4.42, 4.039, 6.567], [9.868, 6.897, 6.117], [1.209, 9.651, 17.703], [6.062, 1.08, 11.193], [9.535, 0.22, 5.438], [8.294, 2.97, 8.067], [3.128, 0.32, 16.408], [4.428, 8.6, 10.253], [8.001, 0.454, 5.97], [0.483, 0.132, 6.172], [3.167, 1.306, 5.993], [6.786, 10.088, 5.232], [8.024, 4.979, 6.383], [1.547, 5.628, 11.224], [6.986, 1.742, 10.008], [9.729, 0.566, 14.161], [7.524, 7.674, 7.248], [7.779, 2.079, 5.792], [0.487, 0.898, 7.619], [6.918, 8.604, 9.521], [8.15, 0.882, 14.503], [7.997, 10.326, 7.5], [5.934, 3.531, 6.774], [3.774, 6.914, 6.203], [8.132, 2.85, 9.691], [3.525, 9.922, 10.586], [2.84, 9.545, 12.021], [7.532, 3.424, 6.716], [7.371, 8.598, 14.302], [3.947, 5.738, 8.954], [5.308, 9.598, 5.843], [4.627, 8.132, 5.492], [0.841, 7.464, 6.595], [4.285, 0.281, 5.426], [6.791, 10.241, 11.69], [5.116, 6.697, 14.963], [2.275, 8.441, 14.471], [0.564, 3.245, 10.03], [4.343, 5.45, 5.739], [0.07, 5.898, 8.951], [4.421, 5.962, 13.692], [7.744, 4.218, 10.487], [1.258, 6.349, 12.678], [1.139, 4.046, 11.329], [2.849, 5.719, 10.206], [0.145, 1.848, 14.505], [1.712, 0.873, 5.361], [10.233, 6.582, 13.239], [6.056, 2.094, 12.467], [3.899, 2.875, 20.724], [7.972, 8.929, 12.461], [9.873, 7.87, 17.374], [9.1, 8.122, 22.678], [3.896, 6.232, 18.571], [10.396, 2.87, 22.306], [2.485, 8.123, 21.205], [5.148, 2.871, 22.308], [6.62, 9.871, 20.916], [8.773, 8.659, 15.803], [9.559, 10.11, 12.84], [9.149, 6.37, 20.72], [9.83, 9.651, 18.673], [9.099, 1.124, 22.678], [10.396, 6.37, 22.306], [10.398, 9.87, 22.307], [7.733, 1.121, 21.202], [9.403, 4.344, 15.449], [4.717, 8.928, 17.473], [2.718, 4.557, 16.017], [2.771, 7.996, 19.082], [9.148, 9.87, 20.721], [3.85, 8.124, 22.681], [6.586, 2.052, 14.343], [7.951, 8.318, 19.143], [3.85, 4.628, 22.682], [2.484, 4.624, 21.206], [3.523, 2.899, 18.557], [4.822, 2.288, 15.355], [1.04, 4.621, 22.728], [3.85, 1.124, 22.681], [9.1, 4.622, 22.679], [1.371, 6.373, 20.917], [3.797, 7.143, 12.748], [9.15, 2.871, 20.72], [6.293, 8.12, 22.726], [9.098, 7.217, 12.259], [6.622, 2.87, 20.917], [9.54, 2.891, 16.814], [5.148, 9.87, 22.307], [3.142, 9.876, 18.376], [2.87, 6.439, 16.81], [6.292, 1.121, 22.729], [7.631, 3.693, 14.392], [1.371, 2.871, 20.919], [1.371, 9.873, 20.918], [7.734, 4.621, 21.203], [2.676, 4.671, 19.188], [2.483, 1.122, 21.206], [7.73, 6.422, 18.176], [7.596, 1.217, 19.094], [7.733, 8.121, 21.203], [5.553, 8.518, 15.535], [10.28, 1.123, 18.611], [5.818, 6.343, 18.362], [3.899, 9.872, 20.722], [5.147, 6.37, 22.306], [6.62, 6.37, 20.916], [3.9, 6.374, 20.722], [10.286, 10.022, 15.363], [8.426, 5.664, 16.456], [1.042, 8.121, 22.73], [7.114, 8.072, 16.782], [5.962, 0.133, 15.971], [8.888, 2.629, 18.666], [8.567, 10.121, 17.247], [4.277, 4.362, 17.386], [1.042, 1.12, 22.73], [0.788, 5.118, 15.776], [6.292, 4.62, 22.728], [10.114, 7.442, 14.628], [3.328, 4.892, 14.2], [8.039, 4.528, 19.02], [7.487, 5.209, 12.323], [4.558, 0.7, 10.671], [9.553, 5.119, 13.498], [5.52, 5.119, 12.836], [4.646, 9.346, 13.962], [2.194, 2.852, 17.001], [0.82, 1.25, 16.58], [1.288, 7.744, 16.17], [6.636, 9.943, 18.174], [2.558, 1.152, 19.142]]}, "run_times": ["melt and quench of 2 cells with the learned potential PET-MAD, 64 runs (155 atoms): 1,972 to 4,486 s each on 4 vCPUs (AMD EPYC, Intel Xeon).", "r²SCAN relaxation in VASP, 128 runs (155 atoms): 1,279 to 12,850 s each on 16 vCPUs (AMD EPYC, Intel Xeon).", "HSE06 single point in VASP, 4 runs (155 atoms): 1,274 to 2,523 s each on 16 vCPUs (AMD EPYC, Intel Xeon)."]}